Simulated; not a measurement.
{"formula": "HgSe", "space_group": "P3_221", "property": "point defect", "of": {"defect": "Hg on Se's site"}, "method": {"name": "HSE06 supercell at one k-point, with the atoms held where r²SCAN+rVV10 left them after a search in PBEsol, and corrected for its size", "program": "VASP 6.6.1, with our DFT code for the band gap and the permittivities, and pydefect 0.10.1 for the correction", "known_error": "This sort of defect wasn't checked systematically, but donors' levels deeper than 0.1 eV were 0.3 eV from measured ones on average, and anion vacancies' 0.5 eV."}, "notes": ["Charges from +2 to −4 were calculated, in a supercell of 54 atoms whose images lie 12.3 Å apart. There, at one mean-value k-point, away from Γ, VASP relaxed 21 defect structures with PBEsol, and then, with r²SCAN+rVV10, the best at each charge that the defect held. A relaxation stops, often at its first step in the second functional, once it is predicted to gain under 4 meV more in the first or 8 meV in the second, and that gain is counted. One that runs out of steps may have up to 50 meV left. The size correction (after Kumagai and Oba) uses a static permittivity of 20 to 29 by axis.", "Only the nearest neighbours are listed, so longer bonds may be left out.", "The remaining notes are on the crystal's structure and ground state.", "Without spin–orbit coupling, a narrow gap in r²SCAN+rVV10 of a compound of Sb, Te, Hg or Tl can be too wide as well as too narrow."], "values": {"host_band_gap_eV": 1.42, "stable_charges": [2, 0], "further_charges_may_be_stable": true, "transition_levels": [{"charges": "+2/0", "above_valence_band_eV": 1.05, "below_conduction_band_eV": 0.38}]}, "structure": {"cell": {"a": 4.299, "c": 9.793}, "sites": [["Hg", "3a", 0.3041, 0, "2/3"], ["Se", "3b", 0.4857, 0, "1/6"]], "relaxed_in": "r²SCAN+rVV10", "starting_structure": "a calculated one from the Materials Project"}, "ground_state": {"method": "r²SCAN+rVV10", "program": "our DFT code", "energy_above_hull_meV_per_atom": 0, "magnetic_order": "none"}, "notes_on_the_results": {"notes": ["VASP then ran HSE06 on seven of the defect's structures and on the perfect cell, with the atoms held. Those are the states that were stable in r²SCAN or might become so, and the hybrid hasn't tested any other charge. The valence-band top is the perfect cell's highest level, moved by r²SCAN's step from its k-point to the true top, and the gap of 1.4 eV is HSE06's by our DFT code. These values leave out spin–orbit coupling, which narrows the ground state's gap by 0.02 eV.", "As the Fermi level rises through the gap, the defect's charge goes from +2 to 0. (+2/0) lies 1.05 eV above the valence-band top and 0.38 eV below the conduction-band bottom. It takes more than one electron at once, but there the charge +1 lies 0.01 eV higher, so near that a negative U isn't shown. No negative state was found to be stable in the gap (though the crossing (0/−2) lies only 0.18 eV inside the conduction band).", "Counting from the valence-band top, the study from r²SCAN+rVV10's energies, in the same gap, has (+2/+1) at 0.91 eV; (+1/0) at 0.93 eV.", "At a charge of 0, it has 2 Hg at 2.67 Å, where Se had 2 Hg at 2.52 Å, and lies 0.4 Å off the site. At a charge of +2, it has 3 Hg at 2.92 to 3.34 Å, where Se had 3 Hg at 2.52 to 3.12 Å, and lies 0.5 Å off the site, and 2 Hg atoms have moved 0.8 Å away from the defect's site."]}, "run_times": {"this_property": ["Our DFT code, r²SCAN single point, 2 runs (6 atoms): 6 s (81 k-points) and 8 s (243 k-points) on 4 vCPUs.", "Our DFT code, r²SCAN single point with band energies, 5 runs (6 atoms): from 3 s (81 k-points, bands at 19 k-points) to 16 s (81 k-points, bands at 69 k-points) on 4 vCPUs, summing to 39 s.", "Our DFT code, HSE06 single point with band energies (6 atoms, 144 k-points, bands at 2 k-points): 47 s on 16 vCPUs (AMD EPYC).", "Our DFT code, r²SCAN DFPT Γ-point phonons, permittivity and Born charges with their ground state (6 atoms, 196 k-points, further k-points of its own for the field's response): 79 s on 4 vCPUs (AMD EPYC 9R45).", "pydefect, finite-size charge corrections, 30 runs: 2 to 3 s each on 4 vCPUs, summing to 62 s.", "Its runs, timed or not, include those on the perfect crystal, and the semilocal search for the defect's structures."]}}